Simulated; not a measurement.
{"formula": "Ag2HgSeCl2", "space_group": "Cmc2_1", "property": "effective masses", "method": {"name": "r²SCAN+rVV10 without spin–orbit coupling or phonons, as the bare bands' conductivity masses, averaged over each edge's carriers at 300 K", "program": "The DFT code and BoltzTraP2 26.3.1", "known_error": "In our tests against HSE06 with spin–orbit coupling, r²SCAN's mean masses were 8% off for the electrons of 12 semiconductors and 13% off for the holes of nine, which were mostly too light."}, "notes": ["A carrier's mass is the harmonic mean over directions.", "The distance to the next band is the least at one k-point, among the states within 0.1 eV of the edge.", "Coordinates of k are in the reciprocal axes of the conventional cell.", "The remaining notes are on the crystal's structure and ground state.", "r²SCAN+rVV10 puts Cu's and Ag's filled d levels too high, so such a compound's gap is typically 1 to 2 eV too narrow, and can close."], "caution": "The crystal's structure or ground state is in some doubt; see the notes after the results.", "values": {"electron_mass_mₑ": 0.33, "electron_masses_by_direction_mₑ": {"along c": 0.27, "along b": 0.34, "along a": 0.43}, "electron_density_of_states_mass_mₑ": 0.33, "effective_density_of_conduction_states_at_300_K_per_cm3": 4.8e+18, "conduction_bottom_at": "Γ", "distance_to_the_next_conduction_band_eV": 0.48, "hole_mass_mₑ": 2.8, "hole_masses_by_direction_mₑ": {"along b": 1.3, "along c": 4.7, "along a": 11}, "hole_density_of_states_mass_mₑ": 4.7, "effective_density_of_valence_states_at_300_K_per_cm3": 2.6e+20, "valence_top_at": "near k = (0, 0.54, 0)", "distance_to_the_next_valence_band_eV": 0.14}, "structure": {"cell": {"a": 14.876, "b": 6.033, "c": 6.386}, "sites": [["Ag", "8b", 0.1678, 0.1138, 0], ["Hg", "4a", 0, 0.4872, 0.3944], ["Se", "4a", 0, 0.1812, 0.1319], ["Cl", "8b", 0.1714, 0.306, 0.6265]], "relaxed_in": "r²SCAN+rVV10", "starting_structure": "a calculated one, made by putting other elements into a structure from the Materials Project or the Crystallography Open Database and relaxing it with the learned potential PET-OMat"}, "ground_state": {"method": "r²SCAN+rVV10", "program": "dft", "energy_above_hull_meV_per_atom": 29, "magnetic_order": "none"}, "notes_on_the_results": {"notes": ["The remaining notes are on the crystal's structure and ground state.", "The crystal's relaxation moved far from the starting structure."]}, "run_times": {"this_property": ["r²SCAN+rVV10 single point with band energies, 6 runs (12 atoms, 36 k-points): from 8 s (bands at 42 k-points) to 58 s (bands at 320 k-points) on 16 vCPUs, summing to 3.6 min.", "r²SCAN+rVV10 single point with band energies (12 atoms, 36 k-points, bands at 1 k-point): 13 s on 4 vCPUs (Intel Xeon).", "BoltzTraP2, band interpolation and Boltzmann transport (12 atoms, 4 bands, 554 irreducible k-points): 13 s on 4 vCPUs (AMD EPYC).", "Together these used 59 vCPU-minutes."]}}